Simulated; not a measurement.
{"formula": "CrMn5Co2", "space_group": "I4/mmm", "property": "relaxed structure and formation energy", "method": {"name": "r²SCAN", "program": "dft", "known_error": "On magnetic metals in our tests, it missed measured formation enthalpies by 0.08 eV per atom and volumes by 2% on average. Its competing phases and elements may have used any of our builds. Put on one zero, their energies agreed within 0.13 meV per atom in nine of ten, but about one magnetic run in fifty ended in another state."}, "notes": ["A learned potential took the relaxation's first steps, and DFT finished it. No distortion of lower symmetry was looked for, except any that an order of spins or orbitals brings, so the crystal may be unstable against one.", "The hull is built from a list of measured and predicted phases of these elements, in the same method. Most of those were relaxed by a learned potential and then loosely by DFT, which in a few left the potential's cell as it was.", "In our tests the cohesive energies of 22 transition metals missed by 0.4 eV per atom on average, and a compound carries its elements' errors in proportion.", "The states at the Fermi level are averaged over about 0.1 eV.", "A label such as Mn1 counts that element's sites, in the structure's order.", "Our list of phases has no other structure of this formula, so none was compared.", "r²SCAN puts the magnetic metals Cr, Fe and Co too low in energy beside many of their compounds, so one that has been made can seem unstable, most of all where that element is among its competing phases. In our tests, the formation energies of CoSb, Co₂P, Zr₂Co, HfCo₂, FeGe, FeSi and Cr₃Si lay about 0.1 to 0.2 eV per atom above measured ones, but those of Pt's alloys with Cr or Fe (CrPt₃, FePt, FePt₃ and Fe₃Pt) lay about as far below.", "r²SCAN can give a metal moments that are too large, or that the real one lacks, and can choose the wrong order.", "r²SCAN's large moments on Mn made several metals' volumes over 5% too large in our tests."], "values": {"formation_energy_eV_per_atom": -0.132, "energy_above_hull_meV_per_atom": 39, "cohesive_energy_eV_per_atom": 3.77, "band_gap_eV": 0.0, "states_at_fermi_level_per_eV_per_atom": 0.38, "unenhanced_sommerfeld_coefficient_mJ_per_K2_per_mol_of_atoms": 0.89, "density_g_per_cm3": 7.21, "volume_Å3_per_atom": 12.8, "magnetic_order": "ferrimagnetic", "kind_of_order_is_decided_in_this_method": true, "net_moment_μB_per_formula_unit": 9.22, "dimensions_of_bonding": 3, "is_polar": false, "nearest_neighbours_Å": {"Cr–Mn": 2.56, "Mn–Co": 2.56, "Mn–Mn": 2.56}, "neighbours": {"Cr": "8 Mn at 2.56 Å and 4 Co at 2.85 Å", "Mn1": "8 Mn at 2.56 Å and 4 Co at 2.85 Å", "Mn2": "2 Cr at 2.56 Å, 6 Mn (2 at 2.56 and 4 at 2.85 Å) and 4 Co at 2.56 Å", "Co": "10 Mn (8 at 2.56 and 2 at 2.85 Å) and 2 Cr at 2.85 Å"}, "shortest_distances_of_other_pairs_Å": {"Co–Co": 3.15}, "lowest_mixture_of_other_formulas": [{"formula": "Mn2Co", "space_group": "I4/mmm", "share_of_atoms": 0.75, "formation_energy_eV_per_atom": -0.227, "structure_is_from": "our own calculations"}, {"formula": "Cr", "share_of_atoms": 0.125}, {"formula": "Mn", "share_of_atoms": 0.125}], "energy_above_that_mixture_meV_per_atom": 39}, "structure": {"cell": {"a": 5.705, "c": 6.292}, "sites": [["Cr", "2a", 0, 0, 0], ["Mn", "2b", 0, 0, 0.5], ["Mn", "8f", 0.25, 0.25, 0.25], ["Co", "4c", 0, 0.5, 0]], "relaxed_in": "r²SCAN", "before_relaxation": {"source": "a calculated one from the Alexandria database", "space_group": "I4/mmm", "cell": {"a": 5.598, "c": 6.161}, "sites": [["Cr", "2a", 0, 0, 0], ["Mn", "2b", 0, 0, 0.5], ["Mn", "8f", 0.25, 0.25, 0.25], ["Co", "4c", 0, 0.5, 0]]}}, "notes_on_the_results": {"notes": ["The formation energy is relative to antiferromagnetic bcc Cr, antiferromagnetic δ-Mn (lower in r²SCAN than its usual form) and ferromagnetic fcc Co (lower in r²SCAN than its usual form)."]}, "run_times": {"relaxation_and_ground_state": ["The learned potential PET-OMat, first guess at the structure, which DFT may not use (8 atoms): 11 s on 4 vCPUs (AMD EPYC).", "r²SCAN single point (8 atoms, 5×5×5 k-mesh, spin-polarised): 95 s on 4 vCPUs (AMD EPYC).", "r²SCAN relaxation, 6 runs (spin-polarised): from 11 s (8 atoms, 384 k-points, 4 steps) to 31 s (16 atoms, 192 k-points, 8 steps) on 16 vCPUs (AMD EPYC), summing to 1.8 min.", "r²SCAN single point, 25 runs (8 atoms, spin-polarised): from 15 s to 44 s (both of those: 8×8×8 k-mesh, light settings) on 4 vCPUs (AMD EPYC), summing to 9.5 min.", "r²SCAN single point, 35 runs (spin-polarised, light settings): from 10 s to 43 s (both of those: 8 atoms, 8×8×8 k-mesh) on 16 vCPUs (AMD EPYC), summing to 9.5 min.", "r²SCAN single point with band energies (8 atoms, 864 k-points, bands at 215 k-points, spin-polarised): 21 s on 16 vCPUs (AMD EPYC).", "Together these used 3.8 vCPU-hours."]}}